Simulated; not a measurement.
{"formula": "Sr2(CN2)BrCl", "space_group": "Cm", "property": "orbital make-up of the electronic states", "method": {"name": "r²SCAN, with Löwdin's projections of the states", "program": "our DFT code", "known_error": "In our tests on 61 crystals, our DFT code and VASP agreed within 0.05 eV on a centre and 1 point on a share nine times in ten, but another choice of orbitals often changes a share by 10 to 60% of itself, and typically moves a centre by 0.1 eV, or by 0.3 for an early metal's d and 0.7 for a metal's p."}, "notes": ["Our DFT code projects the states on free atoms' orbitals, made orthogonal by Löwdin's method, and our own script averages over energy, so counts and shares are approximate.", "A shell's centre is the mean energy of the middle 80% of its filled states, over all its element's atoms, and its marks are the means around their 10% and 90% points. Its count includes its share of the bonds, so a formally empty shell has one too.", "What a shell has below the lowest energy that is counted, as in the 2s bands of N, O and F, is left out, so its count can be short.", "Energies are from the valence-band top, and states are counted down to −12 eV. A shell may have gaps between its marks, so its centre is a mean and needn't be a level. Weight in a distant band can pull a mark far out, and the centre too.", "The shares of the highest filled and the lowest empty state are means over any states that are degenerate with them. Those within 0.3 eV can differ, since a flatter band nearby can outweigh that state.", "The empty d shell of Sr is projected on for the shares, and not for the counts.", "The d shell of Sr is wide enough to take in part of the neighbours' states, so its weight in the filled states can be too high.", "These states are calculated without spin–orbit coupling, which would split Br 4p.", "The remaining notes are on the crystal's structure and ground state.", "The gap in r²SCAN is typically 20 to 30% too narrow, by our tests."], "caution": "Some of these results are doubtful; see the notes after them.", "structure": {"cell": {"a": 9.805, "b": 4.303, "c": 7.425, "beta": 97.46}, "sites": [["Sr", "2a", 0, 0, 0], ["Sr", "2a", 0.3644, 0, 0.5591], ["C", "2a", 0.6815, 0, 0.7791], ["N", "2a", 0.5669, 0, 0.8296], ["N", "2a", 0.7963, 0, 0.7292], ["Br", "2a", 0.3099, 0, 0.1336], ["Cl", "2a", 0.0507, 0, 0.4331]], "relaxed_in": "r²SCAN", "starting_structure": "a calculated one from the Open Quantum Materials Database"}, "values": {"filled_shells": {"C 2p": {"electrons_per_atom": 1.9, "centre_eV": -4.21, "lower_mark_eV": -4.4, "upper_mark_eV": -3.7}, "N 2p": {"electrons_per_atom": 4.1, "centre_eV": -2.38, "lower_mark_eV": -4.9, "upper_mark_eV": -0.1}, "Br 4p": {"electrons_per_atom": 5.7, "centre_eV": -1.98, "lower_mark_eV": -2.8, "upper_mark_eV": -1.5}, "Cl 3p": {"electrons_per_atom": 5.8, "centre_eV": -2.16, "lower_mark_eV": -2.8, "upper_mark_eV": -1.5}}, "shares_within_0.3_eV_of_the_valence_band_top_percent": {"N 2p": 87, "Sr 4d": 6, "Br 4p": 2, "Cl 3p": 1, "the rest": 3}, "shares_within_0.3_eV_of_the_conduction_band_bottom_percent": {"Sr 4d": 9, "C 2p": 1, "Br 4p": 1, "Cl 3p": 1, "the rest": 89}, "shares_of_the_highest_filled_state_percent": {"N 2p": 82, "Br 4p": 7, "Cl 3p": 6, "Sr 4d": 2, "the rest": 3}, "shares_of_the_lowest_empty_state_percent": {"Sr 4d": 6, "the rest": 94}}, "ground_state": {"method": "r²SCAN", "program": "our DFT code", "energy_above_hull_meV_per_atom": 6, "magnetic_order": "none"}, "notes_on_the_results": {"notes": ["The rest of the states lies in shells that aren't named, such as most elements' outer s, or in no orbital, as between the atoms. At the conduction-band bottom it is so large that the named shells are a poor description. Most metals' empty p shells aren't projected on, so their neighbours' counts and shares take in part of that weight."]}, "run_times": {"this_property": ["Our DFT code, r²SCAN single point with density of states, 2 runs (7 atoms, 196 k-points, 1,568-point k-mesh for the density of states): 42 to 48 s each on 16 vCPUs (Intel Xeon).", "Of these, the runs added for the analysis of the shells (methods run: r²SCAN) used 11 vCPU-minutes.", "Of these, the runs added for the analysis of the band edges (methods run: r²SCAN) used 13 vCPU-minutes.", "A calculation may also rest on runs that weren't added for it."]}}